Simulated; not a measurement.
{"formula": "Tl2PtBr2Cl4", "space_group": "I4/mmm", "property": "lattice thermal conductivity", "of": {"temperature_K": 600}, "method": {"name": "the phonons' Boltzmann equation with three-phonon, four-phonon and isotope scattering, and wave-like tunnelling between branches, on forces from r²SCAN+rVV10", "program": "The DFT code, phono3py 4.13 and FourPhonon 1.3, with our own scripts for the force constants", "known_error": "In our tests near 300 K, some in PBEsol, crystals that were too anharmonic for this method or had imaginary modes came out at 0.3 to 4 times the measured value."}, "notes": ["Br and Cl are ordered here on sites with like surroundings, over which a real sample may mix them at random. The conductivity is the ordered model's. Scattering by disorder is left out, so the disordered alloy's may be several times lower, above all where it mixes unlike masses.", "Wavevectors q are in the reciprocal axes of the conventional cell.", "The vibrations are calculated without spin–orbit coupling, which can shift them with such heavy atoms.", "The remaining notes are on the crystal's structure and ground state.", "In our tests on compounds of Rh, Ir, Pd, Pt or Au with oxygen or a halogen, the gap in r²SCAN+rVV10 was typically 30 to 50% narrower than HSE06's, which may itself be too wide."], "caution": "Some of these results are doubtful; see the notes after them.", "values": {"conductivity_W_per_m_K": null}, "structure": {"cell": {"a": 6.96, "c": 9.911}, "sites": [["Tl", "4d", 0, 0.5, 0.25], ["Pt", "2a", 0, 0, 0], ["Br", "4e", 0, 0, 0.2493], ["Cl", "8h", 0.2365, 0.2365, 0]], "relaxed_in": "r²SCAN+rVV10", "starting_structure": "a calculated one from the Alexandria database"}, "ground_state": {"method": "r²SCAN+rVV10", "program": "dft", "energy_above_hull_meV_per_atom": 3, "magnetic_order": "none"}, "notes_on_the_results": {"notes": ["The conductivity isn't settled, since at 600 K the calculated widths of its phonons are on average 31.7% of their frequencies, counting none as over 100%, and we trust this perturbation theory only up to 8%. Without four-phonon scattering, whose calculated rates are unsure once they are so high, the mean width would be 8.1%. The fitted force constants give no imaginary phonon.", "The solution itself came to 0.22 W/(m K), as a mean over directions. That and the figures below may be far off, and count as no values. In our tests, crystals that were too anharmonic mostly came out at 0.4 to 0.9 times their measured conductivities, but CuI at 4 times. The force constants were fitted to the forces in 86 randomly displaced supercells, with Born charges found by perturbation theory with r²SCAN.", "By direction, the solution came to 0.22 W/(m K) in the plane of a and b, and 0.22 along c.", "The heat capacity is 1.53 MJ/(m³ K). In displacements as large as classical thermal motion's, the cubic forces are 24% of the harmonic ones. The strongest bonds set that figure, which says little of a loosely held atom. Over all the modes, most of which carry little heat, the phonons' widths are on average 31.7% of their frequencies, and would be 8.1% without four-phonon scattering. Four-phonon collisions make 49% of the scattering of those that carry the heat.", "Half of the heat is carried by phonons below 20 cm⁻¹, and nine tenths below 65, in a spectrum that reaches 337 and whose widest gap runs from 247 to 317. Half is carried by free paths of over 1.5 nm, in modes that hold 0.83% of the heat capacity. Half is carried by phonons that are faster than 1.2 km/s, and half by those that live longer than 1.3 ps. These medians follow whichever modes still carry the heat, so more scattering can raise them.", "By frequency, in steps of 20 cm⁻¹ from zero, the shares of the heat are 49, 22, 17, 4, 0, 1, 2 and 2%, with 4% above 160. By branch, counted from the lowest at each wavevector, the first 6 carry 21, 22, 20, 2, 3 and 3%, and the other 21 together 28%.", "These are the 8 modes with the largest shares of the heat on this mesh of 1,134 wavevectors, each with its number of equivalent wavevectors, its frequency, speed and lifetime, and their joint share: branch 3 at q = (1/9, 0, 0), ×4, 13 cm⁻¹, 2.4 km/s, 6.3 ps, 6.5%; branch 3 at q = (0, 0, 1/7), ×2, 11 cm⁻¹, 2.3 km/s, 8.8 ps, 3.5%; branch 3 at q = (1/9, 1/9, 0), ×4, 18 cm⁻¹, 2.3 km/s, 4.5 ps, 3.4%; branch 1 at q = (1/9, 0, 0), ×4, 6 cm⁻¹, 1.1 km/s, 14 ps, 3.1%; branch 3 at q = (1/9, 0, 1/7), ×8, 18 cm⁻¹, 2.4 km/s, 1.8 ps, 3.0%; branch 2 at q = (1/9, 0, 1/7), ×8, 9 cm⁻¹, 1.3 km/s, 6.2 ps, 2.9%; branch 1 at q = (1/9, 0, 1/7), ×8, 9 cm⁻¹, 1.2 km/s, 7.3 ps, 2.9%; branch 2 at q = (1/9, 0, 0), ×4, 8 cm⁻¹, 1.4 km/s, 7.4 ps, 2.7%. The modes nearest Γ also stand for the longer waves that the mesh misses, so their shares, and those of the lowest frequencies, depend on the mesh. The four-phonon rates are sampled at random, so the lifetime and share of a mode that is scattered mostly that way can be far off.", "It would be 71% higher without four-phonon scattering, the same with one isotope of each element, and the same by relaxation times, which treat every collision as resisting the flow. Tunnelling between modes gives 69% of it, or 0.15 W/(m K), which is left out of the shares of the heat above. Our own correction for the longest sound waves, which phono3py's mesh samples poorly, gives 4% of the conductivity. In grains of 100 nm, whose walls scatter every phonon, it is 0.21 W/(m K), or 95% as much. That includes 0.15 W/(m K) of tunnelling, which was calculated again with the walls' scattering added to the modes' widths. Of the heat in those grains, tunnelling aside, half is carried below 21 cm⁻¹ and nine tenths below 65, and the lowest three branches carry 61%. Tunnelling isn't calculated again for the mean values without four-phonon scattering and with one isotope of each element, but is held at 0.15 W/(m K).", "By the fitted force constants, the lowest optical mode at Γ is 20 cm⁻¹, moving the atoms mostly perpendicular to c, with 49% of its kinetic energy on Tl, 38% on Br and 13% on Cl; and the lowest mode of the waves that double the cell, at q = (1/2, 1/2, 0), is 23 cm⁻¹, moving the atoms mostly along c, with 100% of its kinetic energy on Tl. Under 40 cm⁻¹ the fit can be off by tens of cm⁻¹, and can hide a weak instability. A mode can be low because its atoms are heavy, so these shares needn't show which atom is held most loosely.", "At 600 K its phonons are strongly damped. Heat then also shifts their frequencies, which is left out, and can change the value by a third or more.", "A separate calculation of its harmonic spectrum, by frozen waves, found no imaginary mode at its own wavevectors."]}, "run_times": {"this_property": ["Drawing of randomly displaced supercells: 1 s on 4 vCPUs (AMD EPYC).", "r²SCAN+rVV10 single point, 82 runs: from 4 s (36 atoms, 9 k-points) to 33 s (45 atoms, 9 k-points) on 16 vCPUs, summing to 17 min.", "r²SCAN+rVV10 single point, 8 runs (27 atoms, 9 k-points): 15 to 31 s each on 4 vCPUs (Intel Xeon), summing to 3.0 min.", "r²SCAN DFPT permittivity and Born charges with their ground state (9 atoms, 5×5×5 k-mesh, further k-points of its own for the field's response): 25 s on 16 vCPUs (Intel Xeon).", "phono3py and FourPhonon, phonon Boltzmann transport with three-phonon scattering and randomly sampled four-phonon processes, after a fit of force constants to given forces (9 atoms, 1,134 three-phonon q-points): 2.4 min on 16 vCPUs (Intel Xeon).", "Together these used 5.4 vCPU-hours."]}}